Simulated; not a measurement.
{"formula": "Ca2MgAg4Zn3", "space_group": "P-4m2", "property": "orbital make-up of the electronic states", "method": {"name": "r²SCAN, with Löwdin's projections of the states", "program": "our DFT code", "known_error": "In our tests on 61 crystals, our DFT code and VASP agreed within 0.05 eV on a centre and 1 point on a share nine times in ten, but another choice of orbitals often changes a share by 10 to 60% of itself, and typically moves a centre by 0.1 eV, or by 0.3 for an early metal's d and 0.7 for a metal's p."}, "notes": ["Our DFT code projects the states on free atoms' orbitals, made orthogonal by Löwdin's method, and our own script averages over energy, so counts and shares are approximate.", "A shell's centre is the mean energy of the middle 80% of its filled states, over all its element's atoms, and its marks are the means around their 10% and 90% points. Its count includes its share of the bonds, so a formally empty shell has one too.", "In our tests against measurement (in arXiv:1505.05245 and arXiv:2007.11150), r²SCAN put the d states of Zn and Cd 1.6 to 3.2 eV too high.", "Energies are from the Fermi level, and states are counted down to −12 eV, or −17 for Zn 3d. A shell may have gaps between its marks, so its centre is a mean and needn't be a level. Weight in a distant band can pull a mark far out, and the centre too.", "Densities of states are of both spins, and are converged to about 5%, except beside narrow peaks and in dips. Those at the Fermi level are averaged over about 0.1 eV, so beside a steep edge they take in its tail.", "The empty d shell of Ca is projected on for the shares, and not for the counts.", "The d shell of Ca is wide enough to take in part of the neighbours' states, so its weight at the Fermi level can be too high."], "caution": "Some of these results are doubtful; see the notes after them.", "values": {"filled_shells": {"Ag 4d": {"electrons_per_atom": 9.9, "centre_eV": -5.22, "lower_mark_eV": -6.2, "upper_mark_eV": -4.4}, "Zn 3d": {"electrons_per_atom": 10.0, "centre_eV": -7.53, "lower_mark_eV": -7.7, "upper_mark_eV": -7.0}}, "states_at_the_fermi_level_per_eV_per_atom": 0.41, "mean_states_per_eV_per_atom_in_ranges_from_the_fermi_level": {"−1.5 to 0 eV": 0.35, "−0.3 to 0 eV": 0.39, "0 to 0.3 eV": 0.45, "0 to 1.5 eV": 0.47}, "shares_at_the_fermi_level_percent": {"Ca 3d": 27, "Ag 4d": 3, "the rest": 69}, "states_at_the_fermi_level_per_eV_per_atom_of_its_element": {"Ca 3d": 0.56, "Ag 4d": 0.035, "Zn 3d": 0.005}}, "structure": {"cell": {"a": 4.232, "c": 11.619}, "sites": [["Ca", "2g", 0, 0.5, 0.2597], ["Mg", "1a", 0, 0, 0], ["Ag", "1c", 0.5, 0.5, 0.5], ["Ag", "1d", 0, 0, 0.5], ["Ag", "2g", 0, 0.5, 0.8525], ["Zn", "1b", 0.5, 0.5, 0], ["Zn", "2g", 0, 0.5, 0.6333]], "relaxed_in": "r²SCAN", "starting_structure": "a calculated one from the Alexandria database"}, "ground_state": {"method": "r²SCAN", "program": "our DFT code", "energy_above_hull_meV_per_atom": 53, "magnetic_order": "none"}, "notes_on_the_results": {"notes": ["Within 1.5 eV of the Fermi level the density of states, per eV and atom and averaged over about 0.1 eV, is highest (0.53) at +0.95 eV. Within 1.5 eV of the Fermi level it is lowest (0.21) at −1.40 eV.", "The rest of the states lies in shells that aren't named, such as most elements' outer s, or in no orbital, as between the atoms. At the Fermi level it is so large that the named shells are a poor description. Most metals' empty p shells aren't projected on, so their neighbours' counts and shares take in part of that weight."]}, "run_times": {"this_property": ["Our DFT code, r²SCAN single point with density of states, 2 runs (10 atoms, 243 k-points, 1,536-point k-mesh for the density of states): 27 to 29 s each on 16 vCPUs (AMD EPYC).", "Of these, the runs added for the analysis of the shells (methods run: r²SCAN) used 7.7 vCPU-minutes.", "Of these, the runs added for the analysis of the Fermi level (methods run: r²SCAN) used 7.2 vCPU-minutes.", "A calculation may also rest on runs that weren't added for it."]}}